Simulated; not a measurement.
{"material": "amorphous Si₅₀Ca₂₇B₁₄Y₉ oxynitride with 39% N", "nominal_atomic_percent": {"B": 5.95, "Ca": 11.48, "N": 22.41, "O": 35.06, "Si": 21.26, "Y": 3.83}, "how_its_cells_were_made": "The learned potential PET-MAD-S 1.6 cooled 6 melts of about 99 atoms (starting temperature 3700 to 4500 K) at 100 to 120 K/ps, with its pressure corrected to DFT's, to 45% of their starting temperature, and then to 300 K in a few ps. VASP, in r²SCAN+rVV10 without spin, then relaxed each glass's atoms and volume at 0 K. Springs kept the hot anions from pairing. So fast a quench leaves more disorder than a real glass has, and the composition may really crystallise or unmix.", "caution": "Some of these results are doubtful; see the notes after them.", "cell": "Number 4 of 6. One cell's values scatter about the glass's.", "atoms_in_the_cell": {"B": 6, "Ca": 11, "N": 22, "O": 35, "Si": 21, "Y": 4}, "structure": {"method": "A learned potential's quench, last relaxed in r²SCAN+rVV10 by our DFT code.", "cubic_cell_side_angstrom": 10.901, "positions_angstrom": {"B": [[9.32, 9.5, 4.72], [10.42, 3.8, 0.35], [3.5, 4.13, 6.53], [8.26, 7.29, 5.74], [4.83, 10.75, 8.74], [3.35, 2.05, 10.44]], "Ca": [[7.45, 1.81, 0.18], [5.91, 3.21, 4.83], [7.96, 0.41, 3.06], [9.66, 3.93, 2.91], [0.95, 9.2, 5.82], [0.99, 1.64, 1.36], [5.29, 4.2, 9.62], [8.44, 6.22, 10.55], [2.5, 1.45, 7.3], [8.56, 8.97, 8.16], [3.09, 7.32, 0.14]], "N": [[3.98, 7.52, 2.81], [6.21, 4.87, 6.46], [8.66, 3.81, 7.45], [9.13, 8.33, 5.47], [0.67, 6.19, 7.16], [5.3, 0.28, 9.91], [4.14, 10.34, 7.69], [0.77, 3.22, 7.82], [7.94, 10.1, 0.97], [5.36, 7.54, 7.42], [3.26, 1.23, 0.58], [5.13, 9.78, 1.2], [1.51, 9.12, 3.43], [3.08, 5.23, 7.12], [6.86, 7.36, 5.21], [10.48, 5.22, 0.45], [9.29, 0.03, 5.27], [0.09, 10.2, 1.09], [9.58, 9.4, 3.32], [6.79, 8.3, 9.86], [1.49, 6.62, 1.98], [2.63, 8.1, 6.98]], "O": [[5.77, 5.09, 3.12], [10.26, 2.66, 4.86], [9.48, 1.9, 9.2], [0.52, 3.15, 10.42], [1.07, 0.89, 9.14], [9.57, 2.89, 0.93], [6.16, 3.76, 0.7], [2.69, 4.93, 0.32], [1.93, 6.76, 4.76], [9.52, 6.95, 8.79], [7.9, 1.07, 7.44], [10.07, 6.18, 3.1], [6.89, 1.25, 4.92], [1.1, 3.73, 2.26], [4.62, 9.04, 5.44], [0.05, 8.87, 7.83], [0.19, 0.67, 3.35], [6.49, 7.83, 1.65], [3.27, 4.9, 2.97], [3.85, 3.0, 6.06], [7.03, 5.84, 8.74], [6.96, 2.74, 9.2], [4.46, 6.16, 5.02], [8.62, 6.11, 6.4], [3.38, 2.84, 9.42], [7.38, 3.04, 2.89], [6.26, 9.41, 3.6], [7.02, 9.9, 6.24], [0.98, 0.62, 5.87], [2.99, 9.56, 10.59], [9.68, 7.75, 1.06], [4.74, 6.4, 9.86], [1.2, 7.25, 9.6], [7.93, 5.45, 1.84], [9.66, 9.57, 9.91]], "Si": [[2.19, 6.58, 6.46], [5.26, 8.64, 2.44], [2.09, 4.92, 1.83], [4.12, 8.77, 7.01], [7.77, 0.45, 5.98], [10.7, 6.44, 1.6], [7.62, 5.1, 7.31], [0.21, 9.95, 2.76], [8.22, 2.44, 8.28], [4.41, 5.93, 3.42], [2.11, 7.59, 3.32], [6.8, 4.32, 2.04], [5.65, 6.39, 6.11], [6.19, 8.97, 5.19], [10.69, 1.1, 4.92], [5.89, 7.14, 9.02], [0.18, 2.23, 9.03], [6.64, 9.13, 0.42], [4.1, 10.66, 0.15], [0.11, 7.3, 8.32], [9.51, 9.51, 0.59]], "Y": [[8.33, 7.47, 3.05], [1.69, 4.86, 9.18], [0.97, 9.71, 9.72], [10.51, 4.34, 6.38]]}}, "density": {"method": "The volume that VASP's r²SCAN+rVV10 gave after the learned potential's quench.", "known_error": "It was 4% from the measured density (root mean square) in 45 oxide glasses and dense films.", "g_per_cm3": 2.97}, "thermal_conductivity": {"method": "Calculated by the harmonic theory of Allen and Feldman, in r²SCAN+rVV10 without spin, by our plane-wave PAW DFT code. That relaxed the cell's atoms again at its volume, to 0.003 eV/Å, and found its force constants by perturbation theory, at 500 eV and Γ. They were interpolated to 4×4×4 wavevectors, with the long-ranged forces of the Born charges. A mode's diffusivity sums its couplings to the others by the heat flux, and we gave that sum's delta function a Gaussian's standard deviation of 1.4 meV, which is four spacings of the lower half of the modes. The modes have Bose–Einstein statistics, and the structure is frozen at every temperature. Anharmonicity, the long free paths of sound waves, any electrons' heat and a film's interfaces are left out.", "known_error": "It usually reads low, and it failed its check on films. For about 55 bulk oxide glasses at room temperature, it gave a median 0.8 of the measured value, and 0.65 to 1.1 for eight in ten. About a quarter of those were measured as diffusivities, which we multiplied by our own heat capacities. For 19 oxide and nitride films the median was 0.8 too, but that range was 0.5 to 1.6, and it predicted the changes between one laboratory's films no better than assuming none. In–Zn and In–Ga–Zn oxides read 0.45 to 0.75, and no oxide of Hf or Zr could be checked. Other temperatures are nearly unchecked, and the cold values can be much lower still, as Si₃N₄'s was at 100 K.", "at_300_k_w_per_m_k": 0.765, "along_x_y_and_z_at_300_k_w_per_m_k": [0.771, 0.698, 0.825], "by_temperature_w_per_m_k": {"100 K": 0.394, "150 K": 0.543, "200 K": 0.643, "250 K": 0.713, "300 K": 0.765, "400 K": 0.833, "500 K": 0.875, "600 K": 0.901}}, "dielectric_response": {"method": "Perturbation theory in r²SCAN+rVV10 by our DFT code, on a shifted 2×2×2 mesh, with the ions' part from the harmonic modes at Γ. One soft mode can dominate that part in a cell.", "known_error": "These weren't themselves checked against measurements. In 356 oxide cells both constants were a median 2% above those of a method in VASP, whose static constant erred by about 25% against measured oxides. That one was 1.6 to 1.8 times too high for five of nine films with much La or Zr, and only 0.4 to 0.6 of the four highest measured constants, those of Nb₂O₅, SrTa₂O₆, LaLuO₃ and a bismuth borate.", "electronic_dielectric_constant": 3.21, "static_dielectric_constant": 9.35, "mean_born_charges_e": {"B": 1.73, "Ca": 2.41, "N": -2.22, "O": -1.94, "Si": 3.13, "Y": 3.47}}, "notes_on_the_results": {"caution": ["In this cell, as last relaxed in r²SCAN+rVV10 by our DFT code, boron has only two neighbours within 2 Å at 3 of 6 sites. The learned potential's fast quench often leaves such atoms, which a real glass needn't have. In r²SCAN+rVV10, cells with them typically have a harmonic mode at 1,800 to 2,100 cm⁻¹, which cells without them lack."]}, "run_times": ["r²SCAN+rVV10 relaxation, perturbation theory with a field and Allen–Feldman sums in our DFT code (99 atoms): 463 s on 16 vCPUs (AMD EPYC)."]}